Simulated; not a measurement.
{"formula": "UGeS", "space_group": "P4/nmm", "property": "band gap", "method": {"name": "HSE06, without phonons or spin–orbit coupling", "program": "dft", "known_error": "In our tests HSE06 left no gap in two magnets that are measured to have one of about 1 eV or more."}, "notes": ["The calculation keeps the crystal's symmetry, so it could miss a gap that needs orbitals or charges to order, or atoms to pair.", "The remaining notes are on the crystal's structure and ground state.", "A partly filled 5f shell has several states in r²SCAN, and a calculation can end in one that is up to 0.1 eV per atom above the lowest, with another gap and another ranking of the magnetic orders. In our tests, r²SCAN's volumes for metals with moments on uranium ran from 4% too small to 7% too large.", "DFT can miss strong correlation in the 5f bands of uranium, so the real states at the Fermi level may be quite different.", "r²SCAN can give a metal moments that are too large, or that the real one lacks, and can choose the wrong order."], "caution": "The crystal's structure or ground state is in some doubt; see the notes after the results.", "values": {"band_gap_eV": 0.0}, "structure": {"origin_choice": 2, "cell": {"a": 3.852, "c": 8.551}, "sites": [["U", "2c", 0.25, 0.25, 0.2881], ["Ge", "2a", 0.75, 0.25, 0], ["S", "2c", 0.25, 0.25, 0.6288]], "relaxed_in": "r²SCAN", "starting_structure": "a calculated one from the Materials Project"}, "ground_state": {"method": "r²SCAN", "program": "dft", "energy_above_hull_meV_per_atom": 0, "band_gap_eV": 0.0, "band_gap_with_spin_orbit_eV": 0.0, "magnetic_order": "antiferromagnetic"}, "notes_on_the_results": {"notes": ["The remaining notes are on the crystal's structure and ground state.", "The ground state's moments on uranium are the spins alone, without the orbital moments that spin–orbit coupling brings. The real moments on uranium, and their order, may be quite different, and in many such metals they vanish."]}, "run_times": {"this_property": ["HSE06 single point with band energies (12 atoms, 98 k-points, bands at 8 k-points, spin-polarised): 14 min on 16 vCPUs (Intel Xeon).", "HSE06 single point with band energies, 2 runs (12 atoms, 98 k-points, bands at 8 k-points, spin-polarised): 6.1 to 33 min each on 32 vCPUs (Intel Xeon).", "PBEsol+U single point, 3 runs (12 atoms, 16 k-points, spin-polarised): 24 to 27 s each on 4 vCPUs (AMD EPYC), summing to 77 s.", "PBEsol+U search for the lowest filling of the orbitals (12 atoms, 16 k-points, spin-polarised, light settings): 62 s on 4 vCPUs (Intel Xeon).", "HSE06 single point with band energies, with its SCF unconverged, 2 runs (12 atoms, 98 k-points, bands at 8 k-points, spin-polarised): 4.0 to 6.3 min each on 32 vCPUs (AMD EPYC).", "Together these used 30 vCPU-hours."]}}